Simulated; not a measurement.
{"molecule": "SnCl2(OiPr)", "what": "The cross section and rate for the ionisation of dichloro(isopropoxo)tin by electrons, with its polarisability, in the gas", "formula": "C3H7Cl2OSn", "ligands": {"OiPr": "isopropoxo"}, "about": "Each species is calculated as one molecule in vacuum, in its lowest form found. Molecules are chosen to fill series, and some have never been made.", "series": ["The ions of MCl2(OiPr), in the gas", "The ions of SnCl2X, in the gas"], "method": {"structure": "The lowest form found of the neutral, a doublet, from starts that the learned potential OrbMol-v2 proposed. It was relaxed in ωB97X-D3(BJ), in PySCF.", "cross_section": "The binary-encounter-Bethe (BEB) model of Kim and Rudd (Phys. Rev. A 50, 3954), a formula with no fitted constant, on the binding and kinetic energies of Hartree–Fock orbitals from PySCF 2.15.1. Those are in def2-TZVP. The level with the largest share (92%) of the orbital that ωB97X-D3(BJ)'s ion lacks is moved to ωB97M-V's vertical ionisation energy, as is any that lies above that, and the others keep Hartree–Fock's energies, which are often too deep. The rates depend strongly on those levels, so they're rougher than the peak. It's the total over all the ions that a collision gives, but leaves out excitation followed by autoionisation. Orbitals of like energies are listed together. Atoms beyond Ne have that basis uncontracted, and SBKJC core potentials, after Huo and Kim (Chem. Phys. Lett. 319, 576). Ionisation from those cores is left out.", "on_G₀W₀'s_levels": "The same sum, on ωB97X-D3(BJ)'s orbitals in that basis, with their binding energies from PySCF's G₀W₀ (density-fitted, by analytic continuation), and with no level moved. Each estimates a band of the photoelectron spectrum, without spin–orbit coupling, though beyond about 20 eV a real band often breaks up into satellites. Levels that DFT puts deeper than 40 eV only keep DFT's energies, and are marked so. A level's make-up is Löwdin's, in the free atoms' orbitals. Each spin has levels of its own, which only roughly stand for the ion's multiplets.", "dipole_and_polarisability": "ωB97M-V without its VV10 term, in PySCF, with all electrons in x2c-TZVPPall and diffuse functions. The polarisability is the electronic part alone, from the dipole in small static fields."}, "checks_against_measurements": ["On 13 measured peak cross sections of main-group molecules (etchants, CO2 and halides of Si, Ga, Ge and Sn), BEB on Hartree–Fock's levels is off by a mean of 1.54 Å² (20.6%), and it misses the limits that were set beforehand (20% in values, 50% in their differences, and 85% of those with the right sign). Its mean signed error is -9.8%, and its largest is 3.71 Å². Its differences between related molecules are 38% off, and 10 of the 11 that are clearly not zero have the right sign. On those 13, BEB on G₀W₀'s levels is off by 22.7%, and misses the limits too. On 7 more (alcohols, oxides of nitrogen and C2H2), which are too few to judge, the two are off by 12.5% and 20.6%, or 16.1% and 19.5% with a rough value for SiMe4.", "The rates, and the cross sections away from the peak, aren't checked.", "On 240 measured photoelectron bands up to 20 eV, of 50 small closed-shell molecules with no metal (matched in order), G₀W₀ is off by a mean of 0.24 eV (1.6%) and at most 1.0 eV, which passes the limit of 3% that was set beforehand. On 58 measured first bands of closed shells, many with heavy atoms, G₀W₀ is off by a mean of 0.15 eV (1.3%) and at most 0.5 eV, which passes the limit of 3% that was set beforehand. Radicals' aren't checked.", "On 16 measured polarisabilities (of hydrides, halides, three metallocenes and OsO4), ωB97M-V is off by a mean of 0.31 Å³ (3.6%), which passes the limit of 6% that was set beforehand, as do its trends. It had no case like this one, so this counts as unchecked."], "vertical_ionisation_energy_eV": {"ωB97M-V": 9.07, "PBE0-D3(BJ)": 8.93, "r²SCAN-D4": 8.83, "B2GP-PLYP-D3(BJ)": 8.92, "CCSD(T)": 8.94}, "Hartree–Fock_orbitals_[binding_eV,kinetic_eV,electrons]": [[10.2, 24.1, 1, "moved to the ionisation energy"], [12.0, 45.5, 2], [12.2, 45.3, 1], [12.5, 23.9, 3], [12.6, 38.6, 1], [12.9, 24.9, 4], [13.5, 23.0, 2], [14.0, 34.2, 2], [14.2, 26.4, 1], [14.4, 32.0, 2], [14.8, 37.0, 2], [15.0, 27.8, 2], [15.8, 25.4, 1], [16.4, 28.7, 1], [16.9, 31.6, 3], [17.4, 30.1, 1], [18.6, 30.3, 1], [19.1, 28.8, 1], [21.8, 38.6, 2], [25.7, 35.0, 2], [28.4, 40.2, 2], [29.3, 14.4, 3], [29.8, 14.0, 1], [36.2, 67.5, 2], [306.1, 436.0, 6], [559.4, 794.5, 2]], "BEB_cross_section_Å²": {"10 eV": 0.0915, "12 eV": 0.294, "15 eV": 1.84, "20 eV": 6.06, "30 eV": 12.1, "50 eV": 17.3, "70 eV": 18.3, "100 eV": 17.9, "200 eV": 14.1, "500 eV": 8.22, "1000 eV": 4.97}, "its_peak": {"eV": 74, "Å²": 18.4}, "BEB_rate_coefficient_for_Maxwellian_electrons_m³_per_s": {"kT = 2 eV": {"value": 3e-16, "with_the_methods'_highest_and_lowest_ionisation_energies": [3e-16, 3.2e-16]}, "kT = 3 eV": {"value": 2.8e-15, "with_the_methods'_highest_and_lowest_ionisation_energies": [2.8e-15, 2.9e-15]}, "kT = 5 eV": {"value": 2.1e-14, "with_the_methods'_highest_and_lowest_ionisation_energies": [2.1e-14, 2.1e-14]}, "kT = 10 eV": {"value": 1.2e-13, "with_the_methods'_highest_and_lowest_ionisation_energies": [1.2e-13, 1.2e-13]}}, "on_G₀W₀'s_levels": {"G₀W₀_levels_[binding_eV,kinetic_eV,electrons,make-up]": [[9.3, 28.2, 1, "30% Cl 3p, 25% Sn 5s"], [10.6, 51.2, 1, "60% O 2p"], [10.9, 48.6, 2, "51% O 2p"], [11.4, 43.8, 1, "35% O 2p, 28% Cl 3p"], [11.7, 23.9, 3, "98% Cl 3p"], [12.0, 25.2, 3, "86% Cl 3p"], [12.2, 22.7, 1, "83% Cl 3p"], [12.5, 22.7, 1, "73% Cl 3p"], [12.9, 26.4, 1, "57% Cl 3p"], [13.1, 33.6, 2, "50% C 2p, 28% H 1s"], [13.3, 29.7, 1, "49% Cl 3p, 21% C 2p"], [13.4, 31.7, 2, "35% C 2p, 28% H 1s"], [13.6, 36.1, 1, "38% C 2p, 24% O 2p"], [13.7, 31.9, 1, "30% C 2p, 28% Cl 3p"], [14.2, 28.0, 2, "57% C 2p, 36% H 1s"], [14.9, 27.6, 1, "41% C 2p, 24% Cl 3p"], [15.1, 30.9, 1, "43% C 2p"], [15.6, 32.2, 2, "47% C 2p"], [15.9, 27.8, 2, "50% C 2p"], [17.2, 28.1, 2, "29% C 2p, 23% O 2p"], [19.6, 39.5, 2, "26% C 2s, 26% H 1s"], [22.8, 35.9, 2, "48% C 2s, 32% H 1s"], [24.7, 14.5, 3, "87% Cl 3s"], [24.7, 41.8, 2, "50% C 2s, 22% H 1s"], [25.1, 14.1, 1, "84% Cl 3s"], [30.5, 67.1, 2, "62% O 2s"], [280.2, 435.5, 6, "99% C 1s", "DFT's"], [523.1, 793.9, 2, "100% O 1s", "DFT's"]], "BEB_cross_section_Å²": {"10 eV": 0.0558, "12 eV": 0.447, "15 eV": 2.85, "20 eV": 7.79, "30 eV": 14.6, "50 eV": 20.0, "70 eV": 20.9, "100 eV": 20.2, "200 eV": 15.7, "500 eV": 9.1, "1000 eV": 5.48}, "its_peak": {"eV": 71, "Å²": 20.9}, "BEB_rate_coefficient_for_Maxwellian_electrons_m³_per_s": {"kT = 2 eV": 4.2e-16, "kT = 3 eV": 3.8e-15, "kT = 5 eV": 2.7e-14, "kT = 10 eV": 1.5e-13}, "agreement": "Its first level, at 9.33 eV, is 3% above ωB97M-V's vertical ionisation energy. Its peak is 14% above that on Hartree–Fock's levels, and its rate at kT = 3 eV is 36% above theirs."}, "in_ωB97M-V": {"dipole_moment_D": 2.91, "mean_polarisability_Å³": 17.0}, "atoms_in_ωB97X-D3(BJ)_Å": "Sn 0.000 0.000 0.000; Cl -2.198 0.704 -0.243; Cl 0.137 -1.305 1.932; C 2.633 3.048 1.364; C 2.197 1.603 1.165; C 3.266 0.760 0.478; O 0.992 1.637 0.387; H 1.829 3.629 1.838; H 3.527 3.096 2.006; H 2.870 3.511 0.393; H 1.970 1.156 2.151; H 4.202 0.764 1.058; H 2.944 -0.292 0.384; H 3.474 1.156 -0.529", "run_times": ["ωB97X-D3(BJ) relaxations of a neutral species, with its vibrations, and its single points in four functionals and with spin–orbit coupling, and its ions at that structure, its Hartree–Fock orbitals and its dipole in small fields, in PySCF (14 atoms): 1,100 s on 8 vCPUs (Intel Xeon).", "ωB97X-D3(BJ) single points of a neutral and its cation, with the neutral's Hartree–Fock orbitals and G0W0 levels, in PySCF (14 atoms): 214 s on 8 vCPUs (Intel Xeon)."]}